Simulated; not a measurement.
{"formula": "Zr2Pt2Zn", "space_group": "P4/mbm", "property": "electric field gradients and quadrupole couplings", "method": {"name": "r²SCAN", "program": "dft", "known_error": "These runs use's own PAW data, which differ from the ground state's."}, "notes": ["The gradients are for atoms at rest. Vzz is the tensor's principal value of largest size. A coupling is the size of eQVzz/h, for the isotope's tabulated quadrupole moment Q (Stone, IAEA, INDC(NDS)-0833, 2021).", "Spin–orbit coupling is left out, which can move the gradients at and beside Pt. In our tests it moved some heavy elements' by next to nothing, and Bi's in Bi₂Se₃ by over half.", "We haven't compared a gradient at Pt with measurement, so the known error doesn't cover it."], "caution": "Some of these results are doubtful; see the notes after them.", "values": {"sites": {"Zr": {"Vzz_1e21_V_per_m2": 6.78, "asymmetry": 0.8, "isotope": "91Zr", "quadrupole_coupling_size_MHz": 28.9, "highest_NQR_line_MHz": 7.88}, "Pt": {"Vzz_1e21_V_per_m2": 26.4, "asymmetry": 0.19, "Vzz_axis": "along c"}, "Zn": {"Vzz_1e21_V_per_m2": 4.03, "asymmetry": 0.0, "isotope": "67Zn", "quadrupole_coupling_size_MHz": 11.9, "highest_NQR_line_MHz": 3.56}}}, "structure": {"cell": {"a": 7.422, "c": 3.392}, "sites": [["Zr", "4g", 0.1709, 0.6709, 0], ["Pt", "4h", 0.3678, 0.8678, 0.5], ["Zn", "2b", 0, 0, 0.5]], "relaxed_in": "r²SCAN", "starting_structure": "a calculated one from the Alexandria database"}, "ground_state": {"method": "r²SCAN", "program": "dft", "energy_above_hull_meV_per_atom": 110, "magnetic_order": "none"}, "notes_on_the_results": {"notes": ["By Löwdin's projections in the DFT code, Pt's d orbitals hold 8.95 electrons, and dxy + dx²−y² − (dxz + dyz)/2 − dz² is 0.00, with z along the axis of Vzz. These counts move charge from anions to cations, so they compare only between sites with like neighbours, and to about 0.03 electron. A positive imbalance makes Vzz more positive, but uneven p orbitals, which aren't counted, often outweigh it.", "The gradient at Pt is what is left of large parts that cancel.", "At Zr and Zn, a coarser mesh of k-points may change the gradient by up to a quarter, or by 0.04 × 10²¹ V/m² where it is small.", "Where the asymmetry is near 1, Vzz's sign and axis say little."]}, "run_times": {"this_property": ["r²SCAN single point with electric field gradients (10 atoms, 2,106 k-points): 84 s on 4 vCPUs (Intel Xeon).", "r²SCAN single point with electric field gradients on a coarser k-mesh as a check (10 atoms, 980 k-points): 60 s on 4 vCPUs (Intel Xeon).", "r²SCAN single point (10 atoms, 450 k-points): 21 s on 4 vCPUs (AMD EPYC).", "Together these used 11 vCPU-minutes."]}}